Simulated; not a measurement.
{"formula": "ThOS", "space_group": "P4/nmm", "property": "relaxed structure and ground state", "method": {"name": "PBEsol", "program": "VASP 6.6.1", "in_general": "The crystal is relaxed with density functional theory in VASP, a plane-wave PAW code, using PBEsol, a GGA functional, with spin. DFT starts from a learned potential's guess (PET-MAD or PET-OMat) where that lies near the starting structure, and from the starting structure too where the guess goes far. A few collinear magnetic orders are tried wherever a moment survives, and the relaxation keeps the starting symmetry unless such an order lowers it. All this is at 0 K, for perfectly ordered crystals, without zero-point energy, spin–orbit coupling, a Hubbard U or long-range dispersion forces. VASP gives the energies, forces and stresses, and our own optimiser moves the atoms and the cell, with the stress corrected for the finite cutoff."}, "notes": ["Thorium has no stable isotope, so this crystal is radioactive."], "values": {"volume_Å3_per_atom": 17.34, "density_g_per_cm3": 8.94, "formation_energy_eV_per_atom": -3.111, "band_gap_eV": 0.92, "least_direct_gap_eV": 0.92, "magnetic_order": "none"}, "structure": {"origin_choice": 2, "cell": {"a": 3.939, "c": 6.706}, "sites": [["Th", "2c", 0.25, 0.25, 0.2003], ["O", "2a", 0.75, 0.25, 0], ["S", "2c", 0.25, 0.25, 0.6382]], "relaxed_in": "PBEsol", "starting_structure": "a measured one from the Crystallography Open Database", "before_relaxation": {"space_group": "P4/nmm", "origin_choice": 2, "cell": {"a": 3.958, "c": 6.747}, "sites": [["Th", "2c", 0.25, 0.25, 0.2008], ["O", "2a", 0.75, 0.25, 0], ["S", "2c", 0.25, 0.25, 0.6383]]}}, "measured": ["Measured at 100 K: a = 3.958 Å and c = 6.747 Å (Koscielski et al., Inorganic Chemistry, 2012; COD 4329799). The relaxed volume is 1.6% smaller. In the measured cell, the relaxed fractional coordinates put every atom within 0.01 Å of its measured place."], "notes_on_the_results": {"notes": ["Relaxed ThOS: space group P4/nmm, 6 atoms in the primitive cell, 17.34 Å³ per atom, 8.94 g/cm³", "Neighbours: Th has 4 O at 2.38 Å and 5 S (1 at 2.94 and 4 at 2.99 Å) [1 more S at 3.77 Å]. O has 4 Th at 2.38 Å. S has 5 Th (1 at 2.94 and 4 at 2.99 Å). The shortest Th–Th distance is 3.87 Å.", "Formation energy: −3.111 eV per atom, from fcc Th (space group Fm-3m), O₂ molecules and orthorhombic S₈ (space group Fddd).", "Magnetism: no moments survive from a start with parallel spins.", "Band gap (PBEsol): 0.92 eV, direct, at Γ."]}, "run_times": {"this_calculation": ["VASP, PBEsol single point, 3 runs (6 atoms): from 15 s (256 k-points) to 21 s (192 k-points) on 16 vCPUs, summing to 53 s.", "The learned potential PET-OMat, finite-difference Hessian to precondition DFT's relaxation (6 atoms): 11 s on 4 vCPUs (AMD EPYC).", "VASP, PBEsol relaxation (6 atoms, 100 k-points, 4 steps): 48 s on 16 vCPUs (Intel Xeon).", "VASP, PBEsol single point with band energies (6 atoms, 192 k-points, bands at 118 k-points): 36 s on 16 vCPUs (Intel Xeon).", "Together these used 37 vCPU-minutes."]}}